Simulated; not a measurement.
{"material": "In₀.₃₁₂₅Al₀.₆₈₇₅N/In₀.₁₈₇₅Al₀.₈₁₂₅N on ZnO(0001)", "family": "junctions of wurtzite nitrides and oxides", "design": {"substrate": "ZnO", "face": "0001", "first": "In0.3125Al0.6875N", "second": "In0.1875Al0.8125N"}, "junction": "In₀.₃₁₂₅Al₀.₆₈₇₅N/In₀.₁₈₇₅Al₀.₈₁₂₅N on ZnO(0001)", "substrate": "ZnO", "face": "0001", "method": "VASP 6.6.1, with our DFT code for larger cells. Each layer is strained to the substrate's lattice and relaxed in r²SCAN+rVV10. Its band edges are HSE06's, plus the shift that spin–orbit coupling gives the valence edge in r²SCAN. A superlattice of the two, relaxed in r²SCAN, lines them up. An alloy's conduction edge is the centre of its lowest unfolded valley. For both layers, our DFT code then relaxed the small cell and several random ones of 256 atoms in r²SCAN+rVV10, under the same strain, and calculated their levels in HSE06. The random cells' mean edges take the place of the small cell's. They are lined up with that cell by the mean potential at their atoms. The two programs' energies are matched at the small cell's highest filled and lowest empty levels, and our DFT code's unfolded weights are scaled to match VASP's in the small cell. The superlattice, the spin–orbit shift and the structures that are shown are the small cell's.", "check_against_measurements": {"summary": "Against ten measured wurtzite junctions, all with GaN or ZnO as one side, changes in the barrier for holes were worse than predicting none. That comes from ScAlN on GaN, which missed a second-hand value (Jin et al., 2020, as quoted by Lonergan et al., 2026) by 0.79 eV. Our DFT code gives the same barrier within 0.01, and the cause is unchecked. Scandium was left out of these rules after that was seen. The other nine missed by 0.07 on average, where their measured barriers average only 0.11 and none is over 0.25, so they miss the bar too. Of four barriers for electrons, two came out at about half the measured value, and one at over twice it. Larger barriers are unchecked, and the gaps weren't scored.", "properties": {"barrier for electrons": {"bar": "missed, with only four measured junctions against the six needed, which were 0.18 eV off on barriers that average 0.33", "least_change_taken_as_resolved": "0.35 eV"}, "barrier for holes": {"bar": "missed, with an error in a change of 0.25 eV, or 0.09 without one junction with scandium, where predicting no change has 0.17 and the bar is half of that", "least_change_taken_as_resolved": "0.35 eV"}}, "failed": {"barrier for holes, counting one junction with scandium, which was then left out of the family": "an error in a change of 0.25 eV, against a bar of 0.09 and 0.17 for predicting no change"}}, "limits": "The atoms are at rest and the interfaces abrupt. Each layer is taken as coherent and uniform, whether or not it could be grown so. This method's gaps are mostly too small, by up to about 0.3 eV in cubic III–V compounds, 0.5 in cubic II–VI ones and 0.9 in ZnO, so it can close a narrow gap that is really open. On this polar face the layers' polarisation gives them fields. The barriers are the steps at the interfaces, without those. In both layers, the small cell lines indium up in a chain, which tends to lift and split its top valence levels. That is why the edges are from larger cells. The splitting and the structures that are shown, the superlattice's too, have the chain, and aren't the random alloy's. The random cells' standard errors are only from the scatter between them, and their edges aren't known to have converged with their size. In both layers, the highest level of some random cells is a tail state with little of Γ's weight, and their band itself lies lower. The line-up is the mean over two cuts of the alloy's cell, of which the first is shown. The check against measurements was made without the larger cells, so it doesn't test that step.", "definition": "A barrier is the step in energy that a carrier meets in passing from the first layer into the second, as the mean of the superlattice's two interfaces. For electrons it is the second layer's conduction edge less the first's, and for holes the first layer's valence edge less the second's.", "barriers_eV": {"HSE06": {"electrons": 0.493, "holes": 0.079}, "HSE06 with spin–orbit coupling": {"electrons": 0.493, "holes": 0.08}}, "alignment_as_calculated": "of type I, with both carriers in the first layer, though its smaller barrier is near enough to zero for the method's error to change the type", "fields_along_0001_in_the_superlattices_layers_MV_per_cm": [-2.0, 4.2], "first_layer": {"material": "In0.3125Al0.6875N", "cell": "one special quasirandom structure of 32 atoms, and 12 random cells of 256 for its edges", "unstrained_a_by_Vegards_law_A": 3.24, "mean_strain_in_plane_percent": -0.37, "strain_along_growth_axis_percent": 0.7, "mean_tensile_stress_in_plane_GPa": -0.7, "mean_bond_lengths_A": {"Al–N": 1.917, "In–N": 2.11}, "band_gap_eV": {"HSE06": 3.191, "HSE06 with spin–orbit coupling": 3.193}, "standard_errors_of_the_random_cells_mean_eV": {"valence_edge": 0.027, "conduction_edge": 0.011, "gap": 0.035}, "small_cells_HSE06_valleys_above_its_own_conduction_edge_eV": {"Γ": [0.0], "U": [2.06, 2.05, 2.06], "K": [2.68], "M": [2.93, 2.88, 2.93]}, "small_cells_r2SCAN_splitting_of_top_two_valence_bands_by_strain_and_its_low_symmetry_eV": 0.051, "small_cells_own_highest_level_above_the_valence_edge_eV": 0.248, "structure_before_relaxing": {"cell_A": [[6.456, 0.0, 0.0], [-3.228, 5.591, 0.0], [0.0, 0.0, 10.427]], "symbols": ["In", "N", "Al", "N", "In", "N", "Al", "N", "In", "N", "Al", "N", "Al", "N", "Al", "N", "Al", "N", "In", "N", "Al", "N", "Al", "N", "In", "N", "Al", "N", "Al", "N", "Al", "N"], "positions_A": [[0.0, 1.864, 1.303], [0.0, 1.864, 3.258], [1.614, 0.932, 3.91], [1.614, 0.932, 0.652], [0.0, 1.864, 6.517], [0.0, 1.864, 8.472], [1.614, 0.932, 9.124], [1.614, 0.932, 5.865], [-1.614, 4.659, 1.303], [-1.614, 4.659, 3.258], [0.0, 3.727, 3.91], [0.0, 3.727, 0.652], [-1.614, 4.659, 6.517], [-1.614, 4.659, 8.472], [0.0, 3.727, 9.124], [0.0, 3.727, 5.865], [3.228, 1.864, 1.303], [3.228, 1.864, 3.258], [4.842, 0.932, 3.91], [4.842, 0.932, 0.652], [3.228, 1.864, 6.517], [3.228, 1.864, 8.472], [4.842, 0.932, 9.124], [4.842, 0.932, 5.865], [1.614, 4.659, 1.303], [1.614, 4.659, 3.258], [3.228, 3.727, 3.91], [3.228, 3.727, 0.652], [1.614, 4.659, 6.517], [1.614, 4.659, 8.472], [3.228, 3.727, 9.124], [3.228, 3.727, 5.865]]}, "structure_after_relaxing": {"cell_A": [[6.456, 0.0, 0.0], [-3.228, 5.591, 0.0], [0.0, 0.0, 10.477]], "symbols": ["In", "N", "Al", "N", "In", "N", "Al", "N", "In", "N", "Al", "N", "Al", "N", "Al", "N", "Al", "N", "In", "N", "Al", "N", "Al", "N", "In", "N", "Al", "N", "Al", "N", "Al", "N"], "positions_A": [[0.012, 1.876, 1.272], [0.129, 1.949, 3.453], [1.653, 0.951, 3.967], [1.749, 0.984, 0.517], [0.044, 1.858, 6.575], [-0.0, 1.847, 8.701], [1.639, 0.924, 9.121], [1.778, 0.867, 5.858], [-1.638, 4.654, 1.337], [-1.622, 4.653, 3.501], [0.014, 3.747, 4.036], [-0.024, 3.758, 0.428], [-1.597, 4.671, 6.523], [-1.625, 4.669, 8.452], [-0.013, 3.743, 9.073], [0.014, 3.874, 5.919], [3.206, 1.881, 1.217], [3.091, 1.96, 3.17], [4.79, 0.948, 3.969], [4.699, 1.003, 0.54], [3.224, 1.855, 6.59], [3.209, 1.862, 8.478], [4.803, 0.931, 9.113], [4.718, 0.857, 6.086], [1.629, 4.636, 1.276], [1.62, 4.506, 3.417], [3.213, 3.701, 4.008], [3.241, 3.577, 0.461], [1.614, 4.649, 6.59], [1.618, 4.65, 8.503], [3.231, 3.708, 9.056], [3.232, 3.708, 5.948]]}}, "second_layer": {"material": "In0.1875Al0.8125N", "cell": "one special quasirandom structure of 32 atoms, and 6 random cells of 256 for its edges", "unstrained_a_by_Vegards_law_A": 3.184, "mean_strain_in_plane_percent": 1.38, "strain_along_growth_axis_percent": -0.49, "mean_tensile_stress_in_plane_GPa": 6.1, "mean_bond_lengths_A": {"Al–N": 1.921, "In–N": 2.114}, "band_gap_eV": {"HSE06": 3.762, "HSE06 with spin–orbit coupling": 3.766}, "standard_errors_of_the_random_cells_mean_eV": {"valence_edge": 0.016, "conduction_edge": 0.004, "gap": 0.017}, "small_cells_HSE06_valleys_above_its_own_conduction_edge_eV": {"Γ": [0.0], "U": [1.77, 1.82, 1.77], "K": [2.34], "M": [2.49, 2.54, 2.49]}, "small_cells_r2SCAN_splitting_of_top_two_valence_bands_by_strain_and_its_low_symmetry_eV": 0.206, "small_cells_own_highest_level_above_the_valence_edge_eV": 0.129, "structure_before_relaxing": {"cell_A": [[6.456, 0.0, 0.0], [-3.228, 5.591, 0.0], [0.0, 0.0, 10.136]], "symbols": ["In", "N", "Al", "N", "Al", "N", "Al", "N", "Al", "N", "Al", "N", "Al", "N", "Al", "N", "In", "N", "Al", "N", "Al", "N", "Al", "N", "Al", "N", "In", "N", "Al", "N", "Al", "N"], "positions_A": [[0.0, 1.864, 1.267], [0.0, 1.864, 3.168], [1.614, 0.932, 3.801], [1.614, 0.932, 0.634], [0.0, 1.864, 6.335], [0.0, 1.864, 8.236], [1.614, 0.932, 8.869], [1.614, 0.932, 5.702], [-1.614, 4.659, 1.267], [-1.614, 4.659, 3.168], [0.0, 3.727, 3.801], [0.0, 3.727, 0.634], [-1.614, 4.659, 6.335], [-1.614, 4.659, 8.236], [0.0, 3.727, 8.869], [0.0, 3.727, 5.702], [3.228, 1.864, 1.267], [3.228, 1.864, 3.168], [4.842, 0.932, 3.801], [4.842, 0.932, 0.634], [3.228, 1.864, 6.335], [3.228, 1.864, 8.236], [4.842, 0.932, 8.869], [4.842, 0.932, 5.702], [1.614, 4.659, 1.267], [1.614, 4.659, 3.168], [3.228, 3.727, 3.801], [3.228, 3.727, 0.634], [1.614, 4.659, 6.335], [1.614, 4.659, 8.236], [3.228, 3.727, 8.869], [3.228, 3.727, 5.702]]}, "structure_after_relaxing": {"cell_A": [[6.456, 0.0, 0.0], [-3.228, 5.591, 0.0], [0.0, 0.0, 10.17]], "symbols": ["In", "N", "Al", "N", "Al", "N", "Al", "N", "Al", "N", "Al", "N", "Al", "N", "Al", "N", "In", "N", "Al", "N", "Al", "N", "Al", "N", "Al", "N", "In", "N", "Al", "N", "Al", "N"], "positions_A": [[-0.0, 1.863, 1.269], [-0.0, 1.862, 3.434], [1.628, 0.906, 3.894], [1.597, 0.786, 0.475], [-0.0, 1.869, 6.324], [-0.0, 1.878, 8.243], [1.606, 0.914, 8.788], [1.616, 0.909, 5.807], [-1.593, 4.68, 1.185], [-1.481, 4.748, 3.12], [0.0, 3.769, 3.828], [0.0, 3.86, 0.563], [-1.601, 4.652, 6.39], [-1.603, 4.647, 8.266], [0.0, 3.741, 8.834], [-0.0, 3.747, 5.752], [3.228, 1.843, 1.214], [3.228, 1.714, 3.359], [4.828, 0.906, 3.894], [4.859, 0.786, 0.475], [3.228, 1.849, 6.386], [3.228, 1.864, 8.291], [4.85, 0.914, 8.788], [4.84, 0.909, 5.807], [1.593, 4.68, 1.185], [1.481, 4.748, 3.12], [3.228, 3.767, 3.817], [3.228, 3.876, 0.599], [1.601, 4.652, 6.39], [1.603, 4.647, 8.266], [3.228, 3.75, 8.828], [3.228, 3.728, 5.954]]}}, "superlattice_before_relaxing": {"cell_A": [[6.456, 0.0, 0.0], [-3.228, 5.591, 0.0], [0.0, 0.0, 30.97]], "symbols": ["In", "N", "Al", "N", "In", "N", "Al", "N", "In", "N", "Al", "N", "Al", "N", "Al", "N", "Al", "N", "In", "N", "Al", "N", "Al", "N", "In", "N", "Al", "N", "Al", "N", "Al", "N", "In", "N", "Al", "N", "In", "N", "Al", "N", "Al", "N", "In", "N", "In", "N", "Al", "N", "In", "N", "Al", "N", "Al", "N", "Al", "N", "Al", "N", "Al", "N", "Al", "N", "Al", "N", "In", "N", "Al", "N", "Al", "N", "Al", "N", "Al", "N", "In", "N", "Al", "N", "Al", "N", "In", "N", "Al", "N", "Al", "N", "Al", "N", "In", "N", "Al", "N", "Al", "N", "In", "N"], "positions_A": [[0.012, 1.876, 1.272], [0.129, 1.949, 3.453], [1.653, 0.951, 3.967], [1.749, 0.984, 0.517], [0.044, 1.858, 6.575], [-0.0, 1.847, 8.701], [1.639, 0.924, 9.121], [1.778, 0.867, 5.858], [-1.638, 4.654, 1.337], [-1.622, 4.653, 3.501], [0.014, 3.747, 4.036], [-0.024, 3.758, 0.428], [-1.597, 4.671, 6.523], [-1.625, 4.669, 8.452], [-0.013, 3.743, 9.073], [0.014, 3.874, 5.919], [3.206, 1.881, 1.217], [3.091, 1.96, 3.17], [4.79, 0.948, 3.969], [4.699, 1.003, 0.54], [3.224, 1.855, 6.59], [3.209, 1.862, 8.478], [4.803, 0.931, 9.113], [4.718, 0.857, 6.086], [1.629, 4.636, 1.276], [1.62, 4.506, 3.417], [3.213, 3.701, 4.008], [3.241, 3.577, 0.461], [1.614, 4.649, 6.59], [1.618, 4.65, 8.503], [3.231, 3.708, 9.056], [3.232, 3.708, 5.948], [0.012, 1.876, 11.749], [0.129, 1.949, 13.93], [1.653, 0.951, 14.444], [1.749, 0.984, 10.994], [-1.638, 4.654, 11.814], [-1.622, 4.653, 13.978], [0.014, 3.747, 14.513], [-0.024, 3.758, 10.905], [3.206, 1.881, 11.694], [3.091, 1.96, 13.647], [4.79, 0.948, 14.446], [4.699, 1.003, 11.017], [1.629, 4.636, 11.753], [1.62, 4.506, 13.894], [3.213, 3.701, 14.485], [3.241, 3.577, 10.938], [-0.0, 1.863, 16.984], [-0.0, 1.862, 19.15], [1.628, 0.906, 19.61], [1.597, 0.786, 16.191], [-0.0, 1.869, 22.04], [-0.0, 1.878, 23.958], [1.606, 0.914, 24.504], [1.616, 0.909, 21.522], [-1.593, 4.68, 16.901], [-1.481, 4.748, 18.836], [-0.0, 3.769, 19.544], [0.0, 3.86, 16.279], [-1.601, 4.652, 22.106], [-1.603, 4.647, 23.981], [-0.0, 3.741, 24.549], [-0.0, 3.747, 21.468], [3.228, 1.843, 16.93], [3.228, 1.714, 19.074], [4.828, 0.906, 19.61], [4.859, 0.786, 16.191], [3.228, 1.849, 22.101], [3.228, 1.864, 24.007], [4.85, 0.914, 24.504], [4.84, 0.909, 21.522], [1.593, 4.68, 16.901], [1.481, 4.748, 18.836], [3.228, 3.767, 19.532], [3.228, 3.876, 16.314], [1.601, 4.652, 22.106], [1.603, 4.647, 23.981], [3.228, 3.75, 24.544], [3.228, 3.728, 21.67], [-0.0, 1.863, 27.154], [-0.0, 1.862, 29.32], [1.628, 0.906, 29.779], [1.597, 0.786, 26.361], [-1.593, 4.68, 27.071], [-1.481, 4.748, 29.006], [-0.0, 3.769, 29.714], [0.0, 3.86, 26.449], [3.228, 1.843, 27.099], [3.228, 1.714, 29.244], [4.828, 0.906, 29.779], [4.859, 0.786, 26.361], [1.593, 4.68, 27.071], [1.481, 4.748, 29.006], [3.228, 3.767, 29.702], [3.228, 3.876, 26.484]]}, "superlattice_after_relaxing": {"cell_A": [[6.456, 0.0, 0.0], [-3.228, 5.591, 0.0], [0.0, 0.0, 30.97]], "symbols": ["In", "N", "Al", "N", "In", "N", "Al", "N", "In", "N", "Al", "N", "Al", "N", "Al", "N", "Al", "N", "In", "N", "Al", "N", "Al", "N", "In", "N", "Al", "N", "Al", "N", "Al", "N", "In", "N", "Al", "N", "In", "N", "Al", "N", "Al", "N", "In", "N", "In", "N", "Al", "N", "In", "N", "Al", "N", "Al", "N", "Al", "N", "Al", "N", "Al", "N", "Al", "N", "Al", "N", "In", "N", "Al", "N", "Al", "N", "Al", "N", "Al", "N", "In", "N", "Al", "N", "Al", "N", "In", "N", "Al", "N", "Al", "N", "Al", "N", "In", "N", "Al", "N", "Al", "N", "In", "N"], "positions_A": [[0.015, 1.886, 1.324], [0.131, 1.938, 3.51], [1.647, 0.931, 4.032], [1.743, 0.98, 0.585], [0.038, 1.84, 6.6], [-0.006, 1.84, 8.714], [1.637, 0.919, 9.11], [1.771, 0.853, 5.907], [-1.591, 4.667, 1.442], [-1.618, 4.635, 3.588], [0.007, 3.729, 4.11], [-0.018, 3.761, 0.447], [-1.606, 4.658, 6.547], [-1.635, 4.665, 8.459], [-0.018, 3.742, 9.048], [0.007, 3.857, 5.978], [3.203, 1.85, 1.326], [3.084, 1.919, 3.26], [4.797, 0.934, 4.023], [4.705, 0.995, 0.628], [3.219, 1.843, 6.611], [3.203, 1.857, 8.484], [4.793, 0.926, 9.101], [4.712, 0.844, 6.128], [1.59, 4.644, 1.395], [1.607, 4.488, 3.515], [3.208, 3.675, 4.054], [3.242, 3.585, 0.763], [1.612, 4.636, 6.61], [1.617, 4.645, 8.509], [3.226, 3.702, 9.043], [3.227, 3.692, 5.984], [0.007, 1.884, 11.669], [0.131, 1.98, 13.83], [1.625, 0.961, 14.336], [1.753, 0.986, 10.973], [-1.641, 4.652, 11.756], [-1.618, 4.663, 13.899], [0.013, 3.759, 14.428], [-0.027, 3.77, 10.866], [3.201, 1.887, 11.666], [3.089, 1.983, 13.62], [4.814, 0.965, 14.335], [4.686, 1.005, 10.996], [1.626, 4.636, 11.699], [1.615, 4.519, 13.827], [3.213, 3.746, 14.409], [3.236, 3.573, 10.912], [0.049, 1.891, 17.035], [0.01, 1.865, 19.186], [1.627, 0.906, 19.647], [1.634, 0.81, 16.191], [-0.002, 1.868, 22.036], [-0.001, 1.879, 23.932], [1.605, 0.912, 24.462], [1.614, 0.902, 21.536], [-1.584, 4.7, 16.914], [-1.473, 4.759, 18.844], [-0.0, 3.768, 19.573], [0.012, 3.882, 16.317], [-1.6, 4.648, 22.111], [-1.6, 4.642, 23.963], [0.001, 3.739, 24.525], [-0.006, 3.746, 21.473], [3.211, 1.875, 17.034], [3.225, 1.722, 19.145], [4.835, 0.901, 19.626], [4.861, 0.811, 16.424], [3.23, 1.845, 22.091], [3.229, 1.863, 23.977], [4.85, 0.91, 24.463], [4.843, 0.905, 21.523], [1.598, 4.675, 16.981], [1.486, 4.729, 18.889], [3.247, 3.78, 19.567], [3.23, 3.882, 16.34], [1.599, 4.649, 22.098], [1.599, 4.643, 23.953], [3.226, 3.751, 24.506], [3.231, 3.728, 21.68], [-0.002, 1.85, 27.089], [-0.003, 1.849, 29.233], [1.645, 0.913, 29.674], [1.596, 0.785, 26.299], [-1.599, 4.682, 27.003], [-1.493, 4.753, 28.913], [-0.005, 3.771, 29.573], [0.002, 3.856, 26.407], [3.229, 1.847, 27.007], [3.229, 1.719, 29.117], [4.808, 0.92, 29.694], [4.86, 0.78, 26.299], [1.599, 4.682, 27.014], [1.495, 4.754, 28.931], [3.235, 3.754, 29.628], [3.226, 3.881, 26.418]]}, "run_times": ["r²SCAN+rVV10 relaxation of the 32-atom cell in our DFT code, 2 runs (32 atoms): 16 s each on 16 vCPUs (AMD EPYC, Intel Xeon).", "HSE06 levels of the 32-atom cell in our DFT code, 2 runs (32 atoms): 28 to 43 s each on 16 vCPUs (AMD EPYC, Intel Xeon).", "r²SCAN+rVV10 relaxation of a random cell of 256 atoms in our DFT code, 18 runs (256 atoms): 103 to 444 s each on 32 vCPUs (AMD EPYC, Intel Xeon).", "HSE06 levels of a random cell of 256 atoms in our DFT code, 12 runs (256 atoms): 11 to 21 s each on one H200.", "HSE06 levels of a random cell of 256 atoms in our DFT code, 6 runs (256 atoms): 80 to 287 s each on 32 vCPUs (AMD EPYC, Intel Xeon)."]}